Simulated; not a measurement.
{"material": "amorphous SiO₂/largely crystalline HfO₂ with an oxide layer of 50% La and 50% Zr, at 3.6×10¹⁴ cations/cm²", "family": "thinner and thicker dipole layers between amorphous silica and largely crystalline hafnia", "design": {"dopant": "La", "codopant": "Zr", "share": 50, "cations": 4}, "added_cations_1e14_per_cm2": {"La": 1.81, "Zr": 1.81}, "method": "Learned potentials made this structure. NEP89 quenched the two films, and PET-MAD relaxed them, and then, with every mass set to 25 u, melted the middle of the stack at 5000 K, held it at 3200 K for 4.5 ps, cooled it to 1400 K in 9 ps and then to 100 K, and relaxed it. r²SCAN at 500 eV (PAW, Γ point, dipole correction) then relaxed it for up to 12 steps, towards 0.12 eV/Å. Atoms tagged 0 stayed where the potentials put them, and those tagged 2 moved as one body. The undoped stacks' and crystalline oxides' values were calculated beforehand in the DFT code, with the same PAW files. A threshold shift is the vacuum step of a blank, which is the same stack with a layer of HfO₂, less this stack's. The blank's layer has as many cations as this one. What HSE06 adds to the blank is taken from a blank with eight. No cell was tested for whether bonds still join the silica to the hafnia.", "check_against_measurements": "At this dose the method failed its check. With La, Al and Y, mean shifts from the blank were 0.165 V off, where predicting no shift gives 0.166, though the three came out in the measured order. From the stack with no layer, which wasn't the check's zero, they were 0.05 V off. The measured values were interpolated or scaled from other doses, and the other elements and quantities are unchecked at this one. Measured with La alone, in other stacks: −55 mV for each 10¹⁴/cm² (Suarez-Segovia et al., IEEE Electron Device Letters), and −0.35 V from a cap of unknown dose (Sato et al., VLSI Symposium 2008). No measured shift was compared for Zr.", "limits": "There is no silicon channel, gate metal or fixed charge, and the layer was put at the interface by hand. The potentials have no explicit long-range electrostatics. PET-MAD's energies favour large dipoles more than r²SCAN's do, so it probably exaggerates differences between layers. The slab's free faces can set its gap. The melt's height is fixed by an assumed volume for each oxide, which the added thickness mostly repeats.", "note": "This is one small glass. Its step scatters from glass to glass by 0.6 to 1.2 V, depending on the layer, so only the mean of many is a prediction. A state's shares are as the DFT code divides it among the atoms, and another division would give other shares.", "zero_of_the_shifts": "The blank only adds HfO₂ to HfO₂, which should shift nothing, yet its vacuum step lies 0.21 ± 0.05 V from that of the stack with no layer, for an unknown cause. So the zero of these shifts is unsure by about that much, and those from the blank were mostly more negative than the measured ones.", "threshold_shift_of_all_cells_V": {"mean": -0.257, "standard_error": 0.071, "cells": 127, "mean_from_the_stack_with_no_layer": -0.046}, "r2SCAN": {"vacuum_step_hafnia_less_silica_eV": -0.83, "slab_gap_eV": 4.166, "highest_filled_state_shares": {"Si": 0.0, "O": 0.95, "Hf": 0.05, "Zr": 0.0, "La": 0.0}, "lowest_empty_state_shares": {"Si": 0.03, "O": 0.4, "Hf": 0.33, "Zr": 0.14, "La": 0.09}, "threshold_shift_V": -0.35, "largest_force_left_eV_per_angstrom": 0.117, "dopants": {"La": {"effective_coordination_number": 4.94, "oxygen_bond_angstrom": 2.428, "share_of_its_oxygens_on_Si": 0.58, "share_of_its_oxygens_on_Hf": 0.67}, "Zr": {"effective_coordination_number": 4.59, "oxygen_bond_angstrom": 2.031, "share_of_its_oxygens_on_Si": 0.56, "share_of_its_oxygens_on_Hf": 0.44}}, "Si_O_Si_bridges": 39, "oxygens_on_one_Si": 17, "O_O_bonds": 0}, "structure_from_the_learned_potentials": {"cell_angstrom": [10.5, 10.5, 28.0], "elements": "Si O O O O O O O O O Si Si O Si O O O O O Si O O Si Si Si O O Si O O O O O Si Si Si Si O O O Si O Si O O Si O Si O O O O O O O Si Si O O Si O Si Si O O Si O O O O O Si Hf Hf O Hf Hf O O O Hf O Hf O O O O O O O O O O O Hf Hf O O O O O O O O O O O Hf O O O Hf O Hf Hf O Hf O O Hf O Hf Hf O O Hf O O Hf O O Hf Hf O Hf O O O Hf O Hf O O Hf O O Zr O O La O O La Zr O", "tags": "01001000000011111010000110011010001111010101011010101011001001100001111011121212221222222221112211222112122112121211121212221112211121211112122111111111111", "positions_angstrom": [[1.001, 0.464, 6.391], [0.639, 9.952, 10.602], [0.733, 9.462, 5.765], [10.414, 1.648, 6.05], [2.811, 7.493, 16.421], [9.079, 9.995, 8.728], [3.467, 5.588, 7.603], [7.79, 6.24, 5.403], [2.524, 7.428, 5.778], [0.857, 7.606, 7.716], [3.625, 1.691, 6.855], [9.263, 5.832, 5.986], [7.14, 5.354, 14.968], [4.999, 8.041, 13.846], [9.427, 1.853, 12.686], [10.413, 5.794, 14.964], [4.957, 8.322, 12.23], [1.061, 4.887, 7.953], [3.901, 9.158, 14.534], [0.24, 6.236, 8.346], [2.949, 3.075, 7.342], [9.174, 3.035, 8.083], [0.988, 7.881, 6.114], [0.659, 4.76, 13.959], [3.178, 4.625, 11.248], [4.939, 6.402, 5.455], [7.831, 2.153, 6.025], [8.007, 2.149, 11.931], [0.142, 6.32, 9.967], [4.55, 7.909, 7.535], [4.776, 1.714, 10.485], [6.599, 3.22, 8.083], [0.977, 0.293, 7.997], [2.572, 4.368, 8.216], [9.663, 2.033, 14.301], [0.113, 10.198, 9.211], [0.581, 6.248, 11.562], [7.176, 9.073, 10.587], [10.41, 6.859, 5.393], [6.402, 8.821, 14.201], [3.802, 6.824, 6.57], [10.463, 7.406, 12.455], [9.294, 2.764, 6.459], [7.804, 4.806, 9.783], [5.089, 1.95, 6.187], [5.627, 8.525, 10.788], [2.878, 4.116, 9.742], [7.906, 3.385, 9.06], [3.849, 0.673, 12.797], [3.947, 0.714, 8.088], [5.217, 2.551, 13.233], [9.305, 6.053, 7.61], [8.062, 2.282, 10.3], [6.349, 5.993, 7.565], [0.112, 4.883, 12.425], [4.232, 2.045, 12.003], [7.565, 9.588, 9.059], [6.233, 4.165, 5.628], [4.554, 6.606, 14.318], [6.339, 5.727, 5.958], [6.504, 0.295, 8.833], [4.957, 0.512, 9.352], [3.452, 8.966, 16.113], [2.498, 0.951, 5.943], [7.126, 8.416, 8.04], [6.422, 2.822, 6.496], [9.533, 4.225, 5.734], [2.218, 5.901, 11.525], [5.65, 7.136, 9.884], [4.728, 4.968, 11.449], [4.633, 9.591, 10.068], [5.906, 7.376, 8.27], [1.785, 3.276, 18.333], [8.808, 3.074, 18.53], [0.343, 3.207, 14.413], [8.853, 7.111, 22.178], [5.133, 7.806, 18.577], [1.85, 8.365, 20.594], [3.427, 6.869, 18.948], [1.853, 0.391, 20.788], [3.602, 9.778, 21.077], [5.352, 8.366, 20.596], [7.138, 5.601, 17.063], [0.105, 5.961, 22.601], [3.602, 3.154, 22.549], [8.852, 5.639, 20.792], [0.102, 8.401, 22.55], [5.351, 3.115, 20.592], [7.098, 3.153, 22.548], [7.102, 8.404, 22.553], [3.604, 0.714, 22.602], [8.887, 9.914, 17.02], [4.93, 9.096, 16.881], [6.043, 1.012, 15.389], [3.603, 4.526, 21.077], [0.102, 9.776, 21.08], [4.339, 3.795, 15.445], [7.33, 6.699, 12.332], [0.103, 3.153, 22.546], [7.101, 0.714, 22.607], [1.853, 3.116, 20.592], [10.404, 1.887, 18.283], [0.121, 4.4, 18.911], [3.603, 5.964, 22.604], [6.96, 9.52, 18.864], [8.852, 8.366, 20.596], [5.354, 0.39, 20.788], [0.326, 0.352, 17.084], [6.388, 3.642, 16.775], [5.351, 5.64, 20.789], [8.922, 4.401, 17.037], [7.102, 9.776, 21.082], [2.147, 9.777, 16.709], [1.854, 7.111, 22.176], [5.459, 3.033, 18.463], [2.247, 4.833, 14.244], [5.716, 0.264, 13.653], [8.851, 0.389, 20.793], [7.419, 3.605, 12.467], [5.353, 1.861, 22.176], [7.104, 7.075, 18.532], [8.852, 1.862, 22.177], [5.352, 7.111, 22.178], [7.101, 5.965, 22.602], [3.603, 9.41, 19.042], [6.441, 0.264, 17.328], [7.109, 4.359, 18.997], [0.103, 0.714, 22.603], [1.854, 1.863, 22.175], [0.19, 7.196, 18.28], [0.26, 9.631, 18.845], [2.034, 8.225, 18.547], [7.101, 4.527, 21.077], [3.645, 3.869, 18.846], [0.103, 4.527, 21.076], [1.956, 1.943, 16.873], [7.362, 1.734, 18.349], [8.27, 2.508, 14.932], [8.804, 8.368, 18.304], [1.855, 5.641, 20.785], [10.446, 5.673, 17.043], [3.598, 8.405, 22.547], [8.852, 3.115, 20.593], [3.589, 5.613, 15.808], [4.881, 1.274, 17.888], [1.838, 4.825, 16.941], [6.702, 5.209, 11.386], [5.163, 6.159, 17.066], [3.0, 3.146, 12.038], [8.681, 7.287, 13.997], [8.741, 7.021, 16.634], [10.4, 0.847, 15.123], [2.72, 2.406, 14.745], [6.482, 3.468, 14.761], [7.067, 0.886, 12.382]]}, "structure_after_r2SCAN": {"cell_angstrom": [10.5, 10.5, 28.0], "elements": "Si O O O O O O O O O Si Si O Si O O O O O Si O O Si Si Si O O Si O O O O O Si Si Si Si O O O Si O Si O O Si O Si O O O O O O O Si Si O O Si O Si Si O O Si O O O O O Si Hf Hf O Hf Hf O O O Hf O Hf O O O O O O O O O O O Hf Hf O O O O O O O O O O O Hf O O O Hf O Hf Hf O Hf O O Hf O Hf Hf O O Hf O O Hf O O Hf Hf O Hf O O O Hf O Hf O O Hf O O Zr O O La O O La Zr O", "tags": "01001000000011111010000110011010001111010101011010101011001001100001111011121212221222222221112211222112122112121211121212221112211121211112122111111111111", "positions_angstrom": [[1.001, 0.464, 6.391], [0.622, 10.023, 10.624], [0.733, 9.462, 5.765], [10.414, 1.648, 6.05], [2.864, 7.498, 16.291], [9.079, 9.995, 8.728], [3.467, 5.588, 7.603], [7.79, 6.24, 5.403], [2.524, 7.428, 5.778], [0.857, 7.606, 7.716], [3.625, 1.691, 6.855], [9.263, 5.832, 5.986], [7.185, 5.348, 14.812], [5.063, 8.023, 13.777], [9.486, 1.865, 12.578], [10.488, 5.83, 14.844], [4.973, 8.321, 12.179], [1.061, 4.887, 7.953], [3.962, 9.151, 14.403], [0.24, 6.236, 8.346], [2.949, 3.075, 7.342], [9.174, 3.035, 8.083], [0.988, 7.881, 6.114], [0.721, 4.778, 13.857], [3.202, 4.644, 11.231], [4.939, 6.402, 5.455], [7.831, 2.153, 6.025], [8.039, 2.147, 11.882], [0.144, 6.354, 9.948], [4.55, 7.909, 7.535], [4.786, 1.722, 10.433], [6.599, 3.22, 8.083], [0.977, 0.293, 7.997], [2.572, 4.368, 8.216], [9.728, 2.046, 14.191], [0.104, 10.236, 9.224], [0.638, 6.284, 11.512], [7.18, 9.068, 10.574], [10.41, 6.859, 5.393], [6.464, 8.814, 14.112], [3.802, 6.824, 6.57], [10.542, 7.446, 12.407], [9.294, 2.764, 6.459], [7.818, 4.812, 9.764], [5.089, 1.95, 6.187], [5.638, 8.521, 10.752], [2.908, 4.121, 9.73], [7.906, 3.385, 9.06], [3.839, 0.688, 12.728], [3.947, 0.714, 8.088], [5.254, 2.549, 13.12], [9.305, 6.053, 7.61], [8.06, 2.264, 10.258], [6.349, 5.993, 7.565], [0.162, 4.906, 12.33], [4.234, 2.058, 11.936], [7.565, 9.588, 9.059], [6.233, 4.165, 5.628], [4.617, 6.586, 14.22], [6.339, 5.727, 5.958], [6.504, 0.295, 8.833], [4.96, 0.505, 9.334], [3.504, 8.969, 15.973], [2.498, 0.951, 5.943], [7.126, 8.416, 8.04], [6.422, 2.822, 6.496], [9.533, 4.225, 5.734], [2.267, 5.948, 11.461], [5.656, 7.122, 9.871], [4.751, 4.967, 11.445], [4.636, 9.579, 10.037], [5.906, 7.376, 8.27], [1.834, 3.295, 18.183], [8.847, 3.088, 18.357], [0.379, 3.24, 14.317], [8.918, 7.137, 21.998], [5.187, 7.804, 18.421], [1.914, 8.391, 20.413], [3.484, 6.871, 18.79], [1.917, 0.416, 20.608], [3.666, 9.803, 20.897], [5.416, 8.391, 20.415], [7.196, 5.614, 16.901], [0.17, 5.987, 22.421], [3.666, 3.18, 22.368], [8.917, 5.664, 20.612], [0.167, 8.427, 22.37], [5.415, 3.14, 20.412], [7.162, 3.179, 22.367], [7.166, 8.429, 22.373], [3.668, 0.74, 22.422], [8.962, 9.918, 16.84], [4.993, 9.083, 16.717], [6.064, 1.023, 15.248], [3.667, 4.552, 20.897], [0.167, 9.802, 20.9], [4.377, 3.775, 15.342], [7.388, 6.73, 12.252], [0.167, 3.178, 22.366], [7.166, 0.74, 22.426], [1.917, 3.142, 20.412], [10.446, 1.917, 18.1], [0.165, 4.422, 18.742], [3.667, 5.989, 22.424], [7.033, 9.545, 18.694], [8.916, 8.391, 20.415], [5.418, 0.415, 20.608], [0.403, 0.368, 16.939], [6.452, 3.656, 16.625], [5.416, 5.666, 20.608], [8.978, 4.421, 16.868], [7.166, 9.802, 20.902], [2.198, 9.795, 16.51], [1.918, 7.136, 21.995], [5.502, 3.047, 18.297], [2.311, 4.846, 14.11], [5.726, 0.24, 13.545], [8.916, 0.415, 20.612], [7.459, 3.607, 12.418], [5.417, 1.887, 21.995], [7.168, 7.098, 18.359], [8.916, 1.887, 21.997], [5.416, 7.137, 21.998], [7.165, 5.99, 22.422], [3.66, 9.416, 18.846], [6.473, 0.28, 17.179], [7.169, 4.385, 18.823], [0.167, 0.739, 22.422], [1.918, 1.888, 21.995], [0.243, 7.217, 18.134], [0.33, 9.658, 18.672], [2.092, 8.224, 18.384], [7.165, 4.552, 20.897], [3.7, 3.896, 18.665], [0.168, 4.552, 20.896], [2.033, 1.932, 16.764], [7.408, 1.751, 18.167], [8.327, 2.481, 14.831], [8.86, 8.39, 18.129], [1.919, 5.666, 20.605], [10.496, 5.687, 16.908], [3.663, 8.43, 22.367], [8.916, 3.141, 20.413], [3.64, 5.594, 15.703], [4.921, 1.289, 17.737], [1.884, 4.819, 16.785], [6.724, 5.233, 11.361], [5.218, 6.145, 16.93], [3.0, 3.152, 11.988], [8.756, 7.364, 13.907], [8.804, 7.037, 16.476], [10.502, 0.865, 14.978], [2.751, 2.386, 14.639], [6.534, 3.452, 14.635], [7.12, 0.871, 12.324]]}, "run_times": ["melt and quench of 2 cells with the learned potential PET-MAD, 64 runs (155 atoms): 3,767 to 5,596 s each on 4 vCPUs (AMD EPYC, Intel Xeon).", "r²SCAN relaxation, 128 runs (155 atoms): 109 to 782 s each on 16 vCPUs (AMD EPYC, Intel Xeon).", "HSE06 single point, 3 runs (155 atoms): 532 to 714 s each on 16 vCPUs (AMD EPYC, Intel Xeon)."]}